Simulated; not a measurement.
{"material": "amorphous SiO₂/largely crystalline HfO₂ with an oxide layer of 50% Ca and 50% Sn", "family": "dipole layers between amorphous silica and largely crystalline hafnia", "design": {"dopant": "Sn", "codopant": "Ca", "share": 50}, "added_cations_1e14_per_cm2": {"Ca": 3.63, "Sn": 3.63}, "method": "Learned potentials made this structure. NEP89 quenched the two films, and PET-MAD relaxed them, and then, with every mass set to 25 u, melted the middle of the stack at 5000 K, held it at 3200 K for 4.5 ps, cooled it to 1400 K in 9 ps and then to 100 K, and relaxed it. r²SCAN at 500 eV (PAW, Γ point, dipole correction) then relaxed it for up to 12 steps, towards 0.12 eV/Å. Atoms tagged 0 stayed where the potentials put them, and those tagged 2 moved as one body. The undoped stacks' and crystalline oxides' values were calculated beforehand in the DFT code, with the same PAW files. A threshold shift is the vacuum step of a blank, which is the same stack with a layer of HfO₂, less this stack's.", "check_against_measurements": "This method missed its check: for six elements, differences between mean shifts were 0.32 V off, where 0.25 was allowed and predicting no change gives 0.44. That supports a large change's direction, and not its size. The other quantities are unchecked. No measured shift was compared for Ca. No measured shift was compared for Sn.", "limits": "There is no silicon channel, gate metal or fixed charge, and the layer was put at the interface by hand. The potentials have no explicit long-range electrostatics. PET-MAD's energies favour large dipoles more than r²SCAN's do, so it probably exaggerates differences between layers. The slab's free faces can set its gap. The melt's height is fixed by an assumed volume for each oxide, which the added thickness mostly repeats.", "note": "This is one small glass. Its step scatters from glass to glass by 0.6 to 1.2 V, depending on the layer, so only the mean of many is a prediction. A state's shares are as the DFT code divides it among the atoms, and another division would give other shares.", "zero_of_the_shifts": "The blank only adds HfO₂ to HfO₂, which should shift nothing, yet its vacuum step lies 0.26 ± 0.05 V from that of the stack with no layer, for an unknown cause. So the zero of these shifts is unsure by about that much, and those from the blank were mostly more negative than the measured ones.", "threshold_shift_of_all_cells_V": {"mean": -0.522, "standard_error": 0.074, "cells": 123, "mean_from_the_stack_with_no_layer": -0.273}, "r2SCAN": {"vacuum_step_hafnia_less_silica_eV": -0.643, "slab_gap_eV": 3.264, "highest_filled_state_shares": {"Si": 0.0, "O": 0.94, "Hf": 0.04, "Ca": 0.02, "Sn": 0.0}, "lowest_empty_state_shares": {"Si": 0.03, "O": 0.6, "Hf": 0.04, "Ca": 0.03, "Sn": 0.3}, "threshold_shift_V": -1.222, "largest_force_left_eV_per_angstrom": 0.091, "dopants": {"Ca": {"effective_coordination_number": 5.33, "oxygen_bond_angstrom": 2.373, "share_of_its_oxygens_on_Si": 0.43, "share_of_its_oxygens_on_Hf": 0.57}, "Sn": {"effective_coordination_number": 4.81, "oxygen_bond_angstrom": 2.013, "share_of_its_oxygens_on_Si": 0.44, "share_of_its_oxygens_on_Hf": 0.5}}, "Si_O_Si_bridges": 43, "oxygens_on_one_Si": 10, "O_O_bonds": 0}, "structure_from_the_learned_potentials": {"cell_angstrom": [10.5, 10.5, 29.0], "elements": "Si O O O O Si O Si O O O O O O O O Si O O O O Si Si O Si Si Si Si O O O O O O O O O Si O O O Si Si O O O Si O Si Si Si Si O O Si O O O O O O O Si Si O O Si Si O Si O O O O O O O Hf O O O O O O Hf Hf Hf Hf Hf Hf Hf O O Hf Hf Hf Hf Hf Hf Hf Hf Hf Hf O O O O O Hf O O O Hf O O Hf O O O O O O O O O O O O O Hf O O Hf O O O O O Hf O O O O O Ca O Ca Sn O O Sn O O Ca O O Ca O Sn O O Sn O O", "tags": "00000110011001011111111110001000100000011011111001110100100101001111111022111212111212111222212111111221221221112122111222122212221122221112211211111111111111111111", "positions_angstrom": [[9.438, 1.567, 7.441], [3.667, 6.087, 7.6], [10.252, 8.343, 5.82], [7.912, 2.169, 7.594], [0.241, 3.894, 8.722], [9.838, 9.084, 11.858], [7.049, 1.8, 14.34], [0.986, 3.529, 7.349], [6.335, 0.138, 7.355], [6.871, 5.832, 11.627], [5.107, 0.181, 11.443], [3.45, 8.221, 9.124], [4.907, 9.695, 5.463], [0.886, 1.963, 11.194], [9.073, 8.654, 8.32], [2.909, 3.701, 12.224], [1.69, 4.781, 12.188], [7.355, 1.562, 11.63], [1.049, 5.194, 10.75], [4.388, 2.163, 14.125], [0.506, 8.786, 12.976], [6.258, 7.096, 10.826], [7.859, 2.256, 12.991], [2.244, 6.124, 12.827], [10.223, 4.981, 9.816], [6.342, 1.71, 7.71], [2.511, 9.424, 8.533], [1.383, 8.343, 6.024], [8.52, 8.924, 12.772], [2.467, 2.821, 7.471], [5.47, 8.047, 7.404], [5.261, 2.635, 6.894], [7.718, 3.88, 13.042], [9.355, 0.16, 6.66], [1.267, 4.969, 6.674], [10.402, 2.577, 6.585], [9.43, 6.233, 9.06], [3.481, 10.419, 5.875], [10.253, 1.352, 8.835], [1.758, 10.338, 9.656], [5.321, 6.521, 9.626], [2.72, 5.62, 6.354], [5.685, 2.154, 15.165], [9.088, 4.493, 10.9], [5.94, 1.759, 9.344], [5.482, 8.079, 11.823], [4.319, 3.42, 12.964], [7.583, 8.795, 6.075], [6.082, 9.27, 6.54], [5.852, 1.556, 10.964], [4.917, 9.436, 12.541], [8.969, 7.673, 9.55], [2.229, 6.995, 5.59], [9.944, 10.448, 11.034], [9.071, 9.065, 6.731], [2.196, 9.582, 5.305], [9.584, 2.064, 16.288], [1.453, 8.596, 7.63], [3.56, 4.339, 5.687], [7.472, 7.862, 10.09], [3.37, 10.364, 7.516], [10.017, 7.937, 10.741], [4.518, 7.212, 8.413], [3.714, 2.834, 6.374], [9.412, 1.871, 13.147], [0.582, 3.864, 13.055], [0.452, 2.235, 12.745], [8.254, 5.147, 12.136], [4.768, 4.663, 13.894], [0.5, 0.77, 10.133], [5.2, 2.859, 11.718], [3.457, 1.497, 5.444], [0.294, 9.765, 21.668], [3.799, 1.991, 21.877], [2.291, 5.375, 15.753], [2.121, 3.31, 20.003], [5.904, 0.423, 19.186], [7.298, 0.519, 23.257], [5.444, 3.262, 19.973], [7.293, 9.764, 21.67], [7.318, 2.889, 18.225], [5.39, 5.803, 19.713], [1.912, 5.906, 19.934], [5.545, 6.925, 23.688], [7.197, 4.582, 19.527], [3.797, 0.517, 23.256], [9.242, 2.144, 18.298], [7.35, 9.523, 19.494], [1.885, 7.254, 17.005], [2.046, 8.356, 22.153], [9.046, 3.109, 22.173], [9.044, 4.483, 23.642], [2.047, 1.669, 23.692], [8.724, 6.595, 17.409], [5.546, 8.355, 22.153], [0.245, 9.614, 19.398], [2.015, 2.214, 18.226], [5.404, 2.121, 18.274], [5.385, 7.121, 18.094], [3.562, 4.866, 19.601], [3.942, 9.74, 19.497], [7.295, 5.775, 23.267], [3.795, 5.776, 23.267], [5.532, 8.48, 20.014], [9.045, 6.924, 23.688], [5.544, 9.73, 23.62], [0.675, 8.744, 17.701], [2.044, 4.483, 23.642], [5.547, 3.107, 22.174], [7.13, 8.349, 17.876], [3.998, 8.696, 17.836], [3.567, 1.079, 18.777], [0.295, 5.775, 23.266], [5.558, 9.762, 13.984], [3.794, 4.515, 21.688], [0.297, 0.519, 23.256], [0.55, 1.071, 18.984], [5.472, 1.018, 16.312], [0.555, 7.059, 15.067], [0.295, 4.517, 21.686], [5.545, 4.484, 23.641], [7.296, 4.517, 21.687], [0.276, 6.139, 17.698], [0.296, 1.994, 21.877], [9.049, 9.728, 23.621], [2.045, 6.925, 23.686], [8.003, 7.552, 15.582], [3.796, 7.239, 21.871], [0.295, 7.238, 21.869], [9.046, 8.354, 22.153], [8.906, 5.796, 19.419], [9.115, 3.322, 20.017], [2.048, 3.108, 22.173], [9.047, 1.667, 23.695], [7.295, 7.238, 21.87], [7.298, 1.993, 21.878], [6.952, 5.709, 17.869], [8.772, 5.112, 16.19], [0.251, 4.921, 19.529], [5.549, 1.668, 23.695], [2.047, 9.73, 23.621], [3.488, 6.156, 17.928], [9.106, 8.566, 20.04], [3.791, 9.764, 21.668], [7.126, 9.688, 15.629], [3.318, 9.191, 12.861], [0.238, 4.474, 15.72], [9.426, 7.877, 14.274], [3.731, 3.532, 17.78], [1.25, 1.319, 13.819], [0.241, 0.719, 15.469], [5.737, 3.528, 16.047], [0.411, 3.535, 17.987], [6.986, 5.484, 14.904], [9.498, 9.757, 15.265], [2.673, 8.437, 15.495], [3.623, 10.436, 15.186], [2.093, 8.992, 20.007], [2.102, 7.812, 13.728], [5.281, 6.486, 16.087], [8.709, 0.251, 18.649], [4.134, 4.877, 16.032], [1.926, 1.147, 16.438], [8.967, 6.107, 13.207]]}, "structure_after_r2SCAN": {"cell_angstrom": [10.5, 10.5, 29.0], "elements": "Si O O O O Si O Si O O O O O O O O Si O O O O Si Si O Si Si Si Si O O O O O O O O O Si O O O Si Si O O O Si O Si Si Si Si O O Si O O O O O O O Si Si O O Si Si O Si O O O O O O O Hf O O O O O O Hf Hf Hf Hf Hf Hf Hf O O Hf Hf Hf Hf Hf Hf Hf Hf Hf Hf O O O O O Hf O O O Hf O O Hf O O O O O O O O O O O O O Hf O O Hf O O O O O Hf O O O O O Ca O Ca Sn O O Sn O O Ca O O Ca O Sn O O Sn O O", "tags": "00000110011001011111111110001000100000011011111001110100100101001111111022111212111212111222212111111221221221112122111222122212221122221112211211111111111111111111", "positions_angstrom": [[9.438, 1.567, 7.441], [3.667, 6.087, 7.6], [10.252, 8.343, 5.82], [7.912, 2.169, 7.594], [0.241, 3.894, 8.722], [9.898, 9.137, 11.785], [7.126, 1.749, 14.208], [0.986, 3.529, 7.349], [6.335, 0.138, 7.355], [6.894, 5.785, 11.566], [5.206, 0.168, 11.363], [3.45, 8.221, 9.124], [4.907, 9.695, 5.463], [0.975, 2.02, 11.11], [9.073, 8.654, 8.32], [3.0, 3.737, 12.038], [1.79, 4.823, 12.074], [7.45, 1.576, 11.529], [1.069, 5.248, 10.683], [4.453, 2.194, 13.985], [0.589, 8.864, 12.869], [6.287, 7.068, 10.798], [7.953, 2.262, 12.895], [2.396, 6.171, 12.651], [10.233, 4.986, 9.793], [6.342, 1.71, 7.71], [2.511, 9.424, 8.533], [1.383, 8.343, 6.024], [8.576, 8.925, 12.669], [2.467, 2.821, 7.471], [5.47, 8.047, 7.404], [5.261, 2.635, 6.894], [7.764, 3.877, 12.996], [9.355, 0.16, 6.66], [1.267, 4.969, 6.674], [10.402, 2.577, 6.585], [9.43, 6.233, 9.06], [3.481, 10.419, 5.875], [10.253, 1.352, 8.835], [1.781, 10.35, 9.647], [5.342, 6.51, 9.599], [2.72, 5.62, 6.354], [5.764, 2.173, 15.002], [9.121, 4.438, 10.856], [5.946, 1.768, 9.309], [5.517, 8.043, 11.795], [4.383, 3.446, 12.829], [7.583, 8.795, 6.075], [6.082, 9.27, 6.54], [5.932, 1.55, 10.914], [4.976, 9.434, 12.454], [8.995, 7.678, 9.546], [2.229, 6.995, 5.59], [9.972, 10.523, 11.013], [9.071, 9.065, 6.731], [2.196, 9.582, 5.305], [9.703, 2.078, 16.052], [1.453, 8.596, 7.63], [3.56, 4.339, 5.687], [7.507, 7.852, 10.099], [3.37, 10.364, 7.516], [10.099, 8.002, 10.661], [4.518, 7.212, 8.413], [3.714, 2.834, 6.374], [9.513, 1.931, 13.044], [0.72, 3.902, 12.984], [0.556, 2.275, 12.666], [8.287, 5.126, 12.068], [4.809, 4.705, 13.738], [0.543, 0.807, 10.11], [5.295, 2.871, 11.624], [3.457, 1.497, 5.444], [0.391, 9.796, 21.408], [3.895, 2.022, 21.616], [2.401, 5.474, 15.56], [2.203, 3.36, 19.758], [5.982, 0.46, 18.969], [7.394, 0.55, 22.996], [5.524, 3.316, 19.732], [7.39, 9.796, 21.409], [7.402, 2.924, 17.994], [5.509, 5.841, 19.479], [2.033, 5.944, 19.702], [5.642, 6.957, 23.427], [7.304, 4.616, 19.278], [3.893, 0.548, 22.995], [9.332, 2.193, 18.046], [7.447, 9.583, 19.252], [2.016, 7.318, 16.836], [2.142, 8.387, 21.892], [9.143, 3.14, 21.912], [9.141, 4.514, 23.381], [2.144, 1.7, 23.432], [8.85, 6.663, 17.238], [5.643, 8.387, 21.892], [0.343, 9.673, 19.149], [2.1, 2.257, 18.008], [5.483, 2.153, 18.072], [5.498, 7.168, 17.88], [3.679, 4.9, 19.369], [4.032, 9.783, 19.251], [7.392, 5.807, 23.006], [3.892, 5.807, 23.006], [5.624, 8.513, 19.75], [9.142, 6.956, 23.427], [5.641, 9.761, 23.359], [0.766, 8.854, 17.425], [2.14, 4.514, 23.381], [5.643, 3.139, 21.913], [7.223, 8.412, 17.642], [4.075, 8.745, 17.587], [3.647, 1.136, 18.597], [0.392, 5.806, 23.005], [5.606, 9.763, 13.892], [3.89, 4.547, 21.427], [0.393, 0.55, 22.995], [0.621, 1.131, 18.769], [5.537, 1.051, 16.154], [0.65, 7.077, 14.867], [0.391, 4.548, 21.426], [5.642, 4.515, 23.38], [7.393, 4.549, 21.426], [0.405, 6.232, 17.522], [0.393, 2.025, 21.616], [9.145, 9.759, 23.36], [2.141, 6.956, 23.425], [8.07, 7.561, 15.422], [3.892, 7.27, 21.61], [0.391, 7.27, 21.608], [9.143, 8.386, 21.892], [9.005, 5.831, 19.204], [9.216, 3.364, 19.761], [2.144, 3.139, 21.912], [9.143, 1.699, 23.434], [7.392, 7.27, 21.609], [7.394, 2.025, 21.618], [7.061, 5.764, 17.624], [8.933, 5.167, 16.042], [0.372, 4.957, 19.298], [5.645, 1.699, 23.434], [2.143, 9.762, 23.36], [3.615, 6.198, 17.717], [9.205, 8.61, 19.765], [3.888, 9.795, 21.407], [7.211, 9.713, 15.479], [3.37, 9.23, 12.712], [0.373, 4.536, 15.504], [9.498, 7.882, 14.141], [3.812, 3.567, 17.53], [1.347, 1.328, 13.702], [0.345, 0.665, 15.336], [5.842, 3.562, 15.842], [0.517, 3.588, 17.733], [7.101, 5.482, 14.833], [9.55, 9.761, 15.113], [2.762, 8.461, 15.305], [3.706, 10.447, 15.082], [2.182, 9.011, 19.738], [2.17, 7.845, 13.559], [5.363, 6.539, 15.865], [8.778, 0.304, 18.369], [4.228, 4.93, 15.826], [2.024, 1.11, 16.282], [9.045, 6.111, 13.07]]}, "run_times": ["melt and quench of 2 cells with the learned potential PET-MAD, 64 runs (164 atoms): 2,916 to 5,098 s each on 4 vCPUs (AMD EPYC, Intel Xeon).", "r²SCAN relaxation, 128 runs (164 atoms): 119 to 1,020 s each on 16 vCPUs (AMD EPYC, Intel Xeon).", "HSE06 single point, 2 runs (164 atoms): 821 to 843 s each on 16 vCPUs (Intel Xeon)."]}